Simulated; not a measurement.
{"subject": "A step of wet etching: the Si–N bond of SiCl(OH)₂–NHSiH₃, attacked in water by HF with H₃PO₄, with 3 further water molecules", "context": "The cluster is a free molecule that stands for one site of nitride with leftover Cl, with no lattice to hold it. The etchant is met in hot phosphoric acid with a fluoride. Clusters and etchants are crossed systematically, so this needn't be a workable etch, and one step's rate isn't a film's etch rate.", "cluster_smiles": "O[Si:1](O)(Cl)[NH:2][SiH3]", "etchant_smiles": "[FH:3].OP(O)(O)=O", "numbered_atoms": "1 is the centre, 2 leaves it, and 3 or an atom like it attacks. Protons on N, O, S and halogens are free to move, so the names are of the starting forms.", "total_charge": 0, "method": {"search": "A learned potential (OrbMol-v2), with a correction for the solvent that we fitted to DFT, searched at random for the complexes, intermediates and saddles, with protons passing directly or by way of the other molecules. It kept only paths on which the named etchant breaks the named bond, though a water may bind the centre too, and which leave the cluster's other bonds whole. So an attack by another of the molecules, on another bond or on a capping group may be faster. Most of that search ran on a quicker network that we taught to copy the potential, which then refined the lowest. All structures are closed shells, so no path by way of radicals, or of the solid's own electrons and holes, was searched.", "structures_and_vibrations": "B3LYP-D4 in PySCF, in a C-PCM continuum of water with SMD's radii (but at least 2 Å for metals), then converged the lowest candidates, followed each saddle downhill to both its ends by relaxations in short steps, and gave the vibrations, by differences of its forces. Its basis is def2-SVP on H to F, and def2-TZVP on heavier atoms without the main groups' f functions, with diffuse functions on N, chalcogens and halogens. Every structure, vibration and energy here is from DFT or beyond. ", "energies": "Final energies are single points by PySCF, in the def2-TZVPD basis with density fitting, in SMD's continuum of water at 25 °C, with SMD18's radii for Br and I and at least 2 Å for each metal. Elements past Kr have def2's scalar-relativistic core potentials, and there is no other relativity, no spin–orbit coupling and no counterpoise correction. The second continuum is C-PCM, with 1.2 times the van der Waals radii (1.32 Å for H, and at least 2.4 Å for metals) and no surface tensions. The values in a vacuum are on the same structures. There most ions with two or more negative charges don't bind their last electrons, which only the basis holds in. CCSD(T) is a composite estimate of its basis limit in a vacuum, with ωB97M-V's solvation energy added: Hartree–Fock in quadruple zeta, MP2's correlation extrapolated from triple and quadruple zeta (both by PySCF), and Psi4's DLPNO-CCSD(T) less its local MP2 in triple zeta, with its normal cut-offs, but for a tight one on pairs and looser ones on triples. The bases are jun-cc-pV(n+d)Z for H, B to F and Al to Cl, cc-pwCVnZ for the d block, and aug-cc-pwCVnZ less its highest diffuse shell for the heavier p block, with core potentials from Cu on. The d block's outer cores and the heavier p block's d shells are correlated, and other cores are frozen. On 14 small reactions of ours, the local approximation was 0.014 eV (0.6% of their mean size) from canonical CCSD(T) on average, and at most 0.04 eV (3%), and bound every complex a little too weakly.", "charges_and_bond_orders": "Charges, Wiberg's bond orders (both in intrinsic atomic orbitals) and frontier levels are ωB97M-V's in SMD. Atoms are numbered by their lines in that point's own structure, and angles are in degrees.", "free_energies": "A free energy adds to each method's energy the zero-point and thermal terms of a rigid rotor and harmonic oscillator, with Grimme's free-rotor entropy for soft modes, at 1 mol/L. Each state is the lowest arrangement that was found for it, with no symmetry number or entropy of conformers, so values are for one bond. Changes of conformer and of hydrogen bonds, the moves of protons away from an intermediate's centre or within the reactants' and products' complexes, and a metal's uptake of water are all taken to be fast.", "barriers_and_rates": "The barrier is the largest rise in free energy along the path, from the separate reactants, their complex, or any intermediate that is reached before that rise's top. B3LYP-D4, with estimated thermal terms, judges which minima off the path are so reached. But where such a minimum seemed deep enough to raise the barrier, and its way in lay within about 30 kJ/mol of that top, ωB97M-V at 25 °C settles it for all methods. Every method's barrier is along the path that is lowest by ωB97M-V, which needn't be its own lowest. Rates are Eyring's, with no tunnelling or recrossing. The continuum is that of pure water at 25 °C at every temperature, which is a rough stand-in for a hot or concentrated bath, and its own entropy is counted in the energy. Bringing molecules together costs a gas's entropy here, so a barrier from the separate reactants probably grows too fast with temperature, by roughly 15 kJ/mol in 100 K, and these rates give no reliable activation energy."}, "known_errors": "These calculations missed their check against measurements, in every method. On 31 measured rates of molecules in water, ωB97M-V's barriers are 13 kJ/mol (17%) off on average, which is over a hundredfold in rate. It orders 49 of 53 clearly different pairs of molecules' rates rightly, but its differences are about as far off as the measured ones are large. Against 19 etch rates of Si, Ge and their compounds, each taken as one site's barrier, it's 27 kJ/mol (30%) off, and orders only 16 of 21 clear pairs rightly, so it doesn't predict selectivities. Its 22 activation energies are 30 kJ/mol (51%) too low on average. No molecule tested an oxidation, fluoride's attack on Si, or any bond of Si or Ge but Si–O, and nothing tested HfO₂, ZrO₂, a low-k film or any III–V compound but AlN. For Si–N bonds, ωB97M-V's barriers are 38 kJ/mol (40%) too low on average against six etch rates of silicon nitride, and they wrongly make it faster than silica in dilute HF. In our own tests, three new searches in place of the one, with an earlier and less thorough way of following them up, moved 102 barriers by 4 kJ/mol (6%) on average, 13 of them by over 10, and by at most 26. Converging and vibrating the structures again in a triple-zeta basis on every atom moved 21 smaller cases' barriers by 1.2 kJ/mol (1.4%) on average, and by at most 4. The forces leave out the grid's response. Adding it, on a finer grid, moved 34 structures' free energies by 0.3 kJ/mol on average (0.4% of a typical barrier), and by at most 3.", "separate_reactants": {"about": "The zero of every level is the cluster alone at 1 mol/L, and the etchant together with its waters at 1 mol/L, each in the continuum. That leaves out the coming together of HF and H₃PO₄ from a dilute bath, whose free energy is +3 kJ/mol by ωB97M-V at 1 mol/L, from three waters round each.", "cluster": {"centre": "Si2", "centre's_charge": 1.75, "centre's_neighbours": [{"atoms": "Si2–N5", "group": "NH(Si), which leaves", "length_ang": 1.688, "bond_order": 0.81, "charge": -1.21, "hydrogen_bonds_accepted": 0}, {"atoms": "Si2–O1", "group": "OH", "length_ang": 1.632, "bond_order": 0.75, "charge": -0.9, "hydrogen_bonds_accepted": 0, "angle_from_the_leaving_atom": 106}, {"atoms": "Si2–O3", "group": "OH", "length_ang": 1.631, "bond_order": 0.77, "charge": -0.9, "hydrogen_bonds_accepted": 0, "angle_from_the_leaving_atom": 108}, {"atoms": "Si2–Cl4", "group": "Cl", "length_ang": 2.092, "bond_order": 0.81, "charge": -0.4, "hydrogen_bonds_accepted": 0, "angle_from_the_leaving_atom": 114}], "highest_filled_eV": -10.104, "lowest_empty_eV": 0.615}, "etchant_with_its_waters": {"molecules": "H₃PO₄ + HF + 3 H₂O", "highest_filled_eV": -11.449}}, "mechanism": "associative: the centre takes a new group, and the bond breaks afterwards", "lowest_path_found": [{"point": "the reactants' complex", "molecules": "Si₂H₆NO₂Cl + H₃PO₄ + HF + 3 H₂O", "free_energy_at_25_C_kJ_per_mol": {"ωB97M-V": 16.2, "PBE0-D3(BJ)": 8.7, "r²SCAN-D4": 9.3, "LC-ωPBE-D3(BJ)": 14.6, "ωB97M-V in C-PCM": 15.6}, "energy_without_thermal_terms_by_ωB97M-V_kJ_per_mol": -44.5, "centre": "Si2", "centre's_charge": 1.73, "centre's_neighbours": [{"atoms": "Si2–N5", "group": "NH(Si), which leaves", "length_ang": 1.692, "bond_order": 0.81, "charge": -1.2, "hydrogen_bonds_accepted": 0}, {"atoms": "Si2–O1", "group": "OH", "length_ang": 1.626, "bond_order": 0.77, "charge": -0.92, "hydrogen_bonds_accepted": 0, "angle_from_the_leaving_atom": 107}, {"atoms": "Si2–O3", "group": "OH", "length_ang": 1.642, "bond_order": 0.73, "charge": -0.89, "hydrogen_bonds_accepted": 1, "angle_from_the_leaving_atom": 112}, {"atoms": "Si2–Cl4", "group": "Cl", "length_ang": 2.084, "bond_order": 0.83, "charge": -0.38, "hydrogen_bonds_accepted": 0, "angle_from_the_leaving_atom": 111}]}, {"point": "saddle 1", "what": "Between the two ends of its descents, Si2–O12 forms and H24 moves from O10 to O15.", "unstable_mode_per_cm": "125i", "that_mode_mostly_changes": ["Si2–O12"], "free_energy_at_25_C_kJ_per_mol": {"ωB97M-V": 39.9, "PBE0-D3(BJ)": 41.2, "r²SCAN-D4": 38.7, "LC-ωPBE-D3(BJ)": 39.2, "ωB97M-V in C-PCM": 44.0}, "energy_without_thermal_terms_by_ωB97M-V_kJ_per_mol": -23.0, "note": "By ωB97M-V, with the thermal terms, it lies under a neighbouring minimum, and so is no barrier from that side.", "centre": "Si2", "centre's_charge": 1.71, "centre's_neighbours": [{"atoms": "Si2–N5", "group": "NH(Si), which leaves", "length_ang": 1.703, "bond_order": 0.81, "charge": -1.19, "hydrogen_bonds_accepted": 0}, {"atoms": "Si2–O1", "group": "OH", "length_ang": 1.645, "bond_order": 0.75, "charge": -0.9, "hydrogen_bonds_accepted": 0, "angle_from_the_leaving_atom": 123}, {"atoms": "Si2–O3", "group": "OH", "length_ang": 1.668, "bond_order": 0.68, "charge": -0.87, "hydrogen_bonds_accepted": 1, "angle_from_the_leaving_atom": 118}, {"atoms": "Si2–Cl4", "group": "Cl", "length_ang": 2.165, "bond_order": 0.72, "charge": -0.46, "hydrogen_bonds_accepted": 0, "angle_from_the_leaving_atom": 99}, {"atoms": "Si2–O12", "group": "O(P)", "length_ang": 2.249, "bond_order": 0.21, "charge": -0.98, "hydrogen_bonds_accepted": 1, "angle_from_the_leaving_atom": 81}], "other_changing_bonds": [{"atoms": "O10–H24", "length_ang": 1.058, "bond_order": 0.59}, {"atoms": "O15–H24", "length_ang": 1.429, "bond_order": 0.24}], "other_imaginary_modes_counted_as_real_per_cm": ["15i"]}, {"point": "intermediate 1", "what": "an adduct", "molecules": "Si₂H₈PNO₆Cl⁻ + HF + H₃O⁺ + 2 H₂O", "free_energy_at_25_C_kJ_per_mol": {"ωB97M-V": 47.6, "PBE0-D3(BJ)": 43.5, "r²SCAN-D4": 42.4, "LC-ωPBE-D3(BJ)": 46.3, "ωB97M-V in C-PCM": 52.9}, "energy_without_thermal_terms_by_ωB97M-V_kJ_per_mol": -24.7, "centre": "Si2", "centre's_charge": 1.73, "centre's_neighbours": [{"atoms": "Si2–N5", "group": "NH(Si), which leaves", "length_ang": 1.758, "bond_order": 0.71, "charge": -1.15, "hydrogen_bonds_accepted": 1}, {"atoms": "Si2–O1", "group": "OH", "length_ang": 1.666, "bond_order": 0.71, "charge": -0.87, "hydrogen_bonds_accepted": 1, "angle_from_the_leaving_atom": 119}, {"atoms": "Si2–O3", "group": "OH", "length_ang": 1.653, "bond_order": 0.75, "charge": -0.9, "hydrogen_bonds_accepted": 0, "angle_from_the_leaving_atom": 121}, {"atoms": "Si2–Cl4", "group": "Cl", "length_ang": 2.366, "bond_order": 0.51, "charge": -0.59, "hydrogen_bonds_accepted": 0, "angle_from_the_leaving_atom": 89}, {"atoms": "Si2–O12", "group": "O(P)", "length_ang": 1.814, "bond_order": 0.46, "charge": -0.96, "hydrogen_bonds_accepted": 0, "angle_from_the_leaving_atom": 89}]}, {"point": "saddle 2", "what": "Between the two ends of its descents, H30 moves from O15 to N5.", "unstable_mode_per_cm": "843i", "that_mode_mostly_changes": ["N5–H30", "O15–H30"], "free_energy_at_25_C_kJ_per_mol": {"ωB97M-V": 45.9, "PBE0-D3(BJ)": 39.2, "r²SCAN-D4": 37.1, "LC-ωPBE-D3(BJ)": 42.1, "ωB97M-V in C-PCM": 48.2}, "energy_without_thermal_terms_by_ωB97M-V_kJ_per_mol": -20.5, "note": "By ωB97M-V, with the thermal terms, it lies under a neighbouring minimum, and so is no barrier from that side.", "centre": "Si2", "centre's_charge": 1.74, "centre's_neighbours": [{"atoms": "Si2–N5", "group": "NH(Si), which leaves", "length_ang": 1.791, "bond_order": 0.64, "charge": -1.08, "hydrogen_bonds_accepted": 1}, {"atoms": "Si2–O1", "group": "OH", "length_ang": 1.659, "bond_order": 0.73, "charge": -0.87, "hydrogen_bonds_accepted": 1, "angle_from_the_leaving_atom": 118}, {"atoms": "Si2–O3", "group": "OH", "length_ang": 1.649, "bond_order": 0.76, "charge": -0.89, "hydrogen_bonds_accepted": 0, "angle_from_the_leaving_atom": 120}, {"atoms": "Si2–Cl4", "group": "Cl", "length_ang": 2.344, "bond_order": 0.53, "charge": -0.58, "hydrogen_bonds_accepted": 0, "angle_from_the_leaving_atom": 89}, {"atoms": "Si2–O12", "group": "O(P)", "length_ang": 1.802, "bond_order": 0.47, "charge": -0.96, "hydrogen_bonds_accepted": 0, "angle_from_the_leaving_atom": 89}], "other_changing_bonds": [{"atoms": "N5–H30", "length_ang": 1.353, "bond_order": 0.37}, {"atoms": "O15–H30", "length_ang": 1.18, "bond_order": 0.46}]}, {"point": "intermediate 2", "what": "an adduct", "molecules": "Si₂H₉PNO₆Cl + HF + 3 H₂O", "free_energy_at_25_C_kJ_per_mol": {"ωB97M-V": 15.4, "PBE0-D3(BJ)": 14.3, "r²SCAN-D4": 15.0, "LC-ωPBE-D3(BJ)": 13.2, "ωB97M-V in C-PCM": 14.2}, "energy_without_thermal_terms_by_ωB97M-V_kJ_per_mol": -54.0, "centre": "Si2", "centre's_charge": 1.77, "centre's_neighbours": [{"atoms": "Si2–N5", "group": "NH₂(Si), which leaves", "length_ang": 1.842, "bond_order": 0.55, "charge": -0.96, "hydrogen_bonds_accepted": 0}, {"atoms": "Si2–O1", "group": "OH", "length_ang": 1.632, "bond_order": 0.78, "charge": -0.9, "hydrogen_bonds_accepted": 0, "angle_from_the_leaving_atom": 114}, {"atoms": "Si2–O3", "group": "OH", "length_ang": 1.653, "bond_order": 0.75, "charge": -0.85, "hydrogen_bonds_accepted": 1, "angle_from_the_leaving_atom": 119}, {"atoms": "Si2–Cl4", "group": "Cl", "length_ang": 2.397, "bond_order": 0.49, "charge": -0.6, "hydrogen_bonds_accepted": 0, "angle_from_the_leaving_atom": 86}, {"atoms": "Si2–O8", "group": "O(P)", "length_ang": 1.729, "bond_order": 0.54, "charge": -0.98, "hydrogen_bonds_accepted": 0, "angle_from_the_leaving_atom": 88}]}, {"point": "saddle 3", "what": "Between the two ends of its descents, Si2–F7 forms, H17 moves from O15 to O13 and H23 moves from F7 to O15.", "unstable_mode_per_cm": "122i", "that_mode_mostly_changes": ["Si2–F7"], "free_energy_at_25_C_kJ_per_mol": {"ωB97M-V": 44.8, "PBE0-D3(BJ)": 50.5, "r²SCAN-D4": 44.5, "LC-ωPBE-D3(BJ)": 45.3, "ωB97M-V in C-PCM": 44.5}, "energy_without_thermal_terms_by_ωB97M-V_kJ_per_mol": -30.1, "centre": "Si2", "centre's_charge": 1.72, "centre's_neighbours": [{"atoms": "Si2–N5", "group": "NH₂(Si), which leaves", "length_ang": 1.876, "bond_order": 0.51, "charge": -0.94, "hydrogen_bonds_accepted": 0}, {"atoms": "Si2–O1", "group": "OH", "length_ang": 1.67, "bond_order": 0.71, "charge": -0.89, "hydrogen_bonds_accepted": 0, "angle_from_the_leaving_atom": 100}, {"atoms": "Si2–O3", "group": "OH", "length_ang": 1.686, "bond_order": 0.68, "charge": -0.86, "hydrogen_bonds_accepted": 1, "angle_from_the_leaving_atom": 99}, {"atoms": "Si2–Cl4", "group": "Cl", "length_ang": 2.327, "bond_order": 0.56, "charge": -0.55, "hydrogen_bonds_accepted": 0, "angle_from_the_leaving_atom": 92}, {"atoms": "Si2–F7", "group": "FH", "length_ang": 2.358, "bond_order": 0.15, "charge": -0.54, "hydrogen_bonds_accepted": 0, "angle_from_the_leaving_atom": 178}, {"atoms": "Si2–O12", "group": "O(P)", "length_ang": 1.729, "bond_order": 0.55, "charge": -0.98, "hydrogen_bonds_accepted": 0, "angle_from_the_leaving_atom": 93}], "other_changing_bonds": [{"atoms": "F7–H23", "length_ang": 1.058, "bond_order": 0.49}, {"atoms": "O15–H23", "length_ang": 1.32, "bond_order": 0.33}]}, {"point": "intermediate 3", "what": "an adduct", "molecules": "Si₂H₁₀PNO₆ClF + 3 H₂O", "free_energy_at_25_C_kJ_per_mol": {"ωB97M-V": -15.6, "PBE0-D3(BJ)": -11.4, "r²SCAN-D4": -20.9, "LC-ωPBE-D3(BJ)": -17.3, "ωB97M-V in C-PCM": -17.0}, "energy_without_thermal_terms_by_ωB97M-V_kJ_per_mol": -95.2, "centre": "Si2", "centre's_charge": 1.73, "centre's_neighbours": [{"atoms": "Si2–N5", "group": "NH₂(Si), which leaves", "length_ang": 1.971, "bond_order": 0.45, "charge": -0.91, "hydrogen_bonds_accepted": 0}, {"atoms": "Si2–O1", "group": "OH", "length_ang": 1.727, "bond_order": 0.62, "charge": -0.88, "hydrogen_bonds_accepted": 1, "angle_from_the_leaving_atom": 179}, {"atoms": "Si2–O3", "group": "OH", "length_ang": 1.772, "bond_order": 0.54, "charge": -0.84, "hydrogen_bonds_accepted": 2, "angle_from_the_leaving_atom": 87}, {"atoms": "Si2–Cl4", "group": "Cl", "length_ang": 2.307, "bond_order": 0.57, "charge": -0.56, "hydrogen_bonds_accepted": 0, "angle_from_the_leaving_atom": 88}, {"atoms": "Si2–F7", "group": "F", "length_ang": 1.69, "bond_order": 0.51, "charge": -0.62, "hydrogen_bonds_accepted": 0, "angle_from_the_leaving_atom": 86}, {"atoms": "Si2–O12", "group": "O(P)", "length_ang": 1.789, "bond_order": 0.48, "charge": -0.97, "hydrogen_bonds_accepted": 0, "angle_from_the_leaving_atom": 87}], "imaginary_modes_counted_as_real_per_cm": ["14i"]}, {"point": "saddle 4", "what": "Between the two ends of its descents, Si2–O12 breaks.", "unstable_mode_per_cm": "48i", "that_mode_mostly_changes": ["Si2–O12"], "free_energy_at_25_C_kJ_per_mol": {"ωB97M-V": 25.5, "PBE0-D3(BJ)": 32.9, "r²SCAN-D4": 25.2, "LC-ωPBE-D3(BJ)": 27.8, "ωB97M-V in C-PCM": 29.4}, "energy_without_thermal_terms_by_ωB97M-V_kJ_per_mol": -56.7, "centre": "Si2", "centre's_charge": 1.73, "centre's_neighbours": [{"atoms": "Si2–N5", "group": "NH₂(Si), which leaves", "length_ang": 1.91, "bond_order": 0.5, "charge": -0.93, "hydrogen_bonds_accepted": 0}, {"atoms": "Si2–O1", "group": "OH", "length_ang": 1.69, "bond_order": 0.69, "charge": -0.87, "hydrogen_bonds_accepted": 1, "angle_from_the_leaving_atom": 154}, {"atoms": "Si2–O3", "group": "OH", "length_ang": 1.724, "bond_order": 0.6, "charge": -0.86, "hydrogen_bonds_accepted": 2, "angle_from_the_leaving_atom": 86}, {"atoms": "Si2–Cl4", "group": "Cl", "length_ang": 2.117, "bond_order": 0.77, "charge": -0.42, "hydrogen_bonds_accepted": 0, "angle_from_the_leaving_atom": 100}, {"atoms": "Si2–F7", "group": "F", "length_ang": 1.685, "bond_order": 0.52, "charge": -0.61, "hydrogen_bonds_accepted": 0, "angle_from_the_leaving_atom": 84}, {"atoms": "Si2–O12", "group": "O(P)", "length_ang": 2.847, "bond_order": 0.06, "charge": -1.05, "hydrogen_bonds_accepted": 1, "angle_from_the_leaving_atom": 67}]}, {"point": "intermediate 4", "what": "an adduct", "molecules": "Si₂H₇NO₂ClF + H₃PO₄ + 3 H₂O", "free_energy_at_25_C_kJ_per_mol": {"ωB97M-V": -12.2, "PBE0-D3(BJ)": -12.7, "r²SCAN-D4": -17.8, "LC-ωPBE-D3(BJ)": -10.4, "ωB97M-V in C-PCM": -14.9}, "energy_without_thermal_terms_by_ωB97M-V_kJ_per_mol": -93.8, "centre": "Si2", "centre's_charge": 1.79, "centre's_neighbours": [{"atoms": "Si2–N5", "group": "NH₂(Si), which leaves", "length_ang": 1.967, "bond_order": 0.44, "charge": -0.94, "hydrogen_bonds_accepted": 0}, {"atoms": "Si2–O1", "group": "OH", "length_ang": 1.645, "bond_order": 0.74, "charge": -0.89, "hydrogen_bonds_accepted": 1, "angle_from_the_leaving_atom": 92}, {"atoms": "Si2–O3", "group": "OH", "length_ang": 1.661, "bond_order": 0.7, "charge": -0.87, "hydrogen_bonds_accepted": 1, "angle_from_the_leaving_atom": 87}, {"atoms": "Si2–Cl4", "group": "Cl", "length_ang": 2.249, "bond_order": 0.64, "charge": -0.52, "hydrogen_bonds_accepted": 0, "angle_from_the_leaving_atom": 176}, {"atoms": "Si2–F7", "group": "F", "length_ang": 1.628, "bond_order": 0.59, "charge": -0.59, "hydrogen_bonds_accepted": 0, "angle_from_the_leaving_atom": 87}]}, {"point": "saddle 5", "what": "Between the two ends of its descents, Si2–N5 breaks.", "unstable_mode_per_cm": "55i", "that_mode_mostly_changes": ["Si2–N5"], "free_energy_at_25_C_kJ_per_mol": {"ωB97M-V": 12.3, "PBE0-D3(BJ)": 12.6, "r²SCAN-D4": 2.7, "LC-ωPBE-D3(BJ)": 16.9, "ωB97M-V in C-PCM": 19.1}, "energy_without_thermal_terms_by_ωB97M-V_kJ_per_mol": -58.2, "centre": "Si2", "centre's_charge": 1.82, "centre's_neighbours": [{"atoms": "Si2–N5", "group": "NH₂(Si), which leaves", "length_ang": 2.929, "bond_order": 0.07, "charge": -1.02, "hydrogen_bonds_accepted": 0}, {"atoms": "Si2–O1", "group": "OH", "length_ang": 1.596, "bond_order": 0.83, "charge": -0.91, "hydrogen_bonds_accepted": 1, "angle_from_the_leaving_atom": 81}, {"atoms": "Si2–O3", "group": "OH", "length_ang": 1.635, "bond_order": 0.72, "charge": -0.86, "hydrogen_bonds_accepted": 1, "angle_from_the_leaving_atom": 74}, {"atoms": "Si2–Cl4", "group": "Cl", "length_ang": 2.078, "bond_order": 0.84, "charge": -0.38, "hydrogen_bonds_accepted": 0, "angle_from_the_leaving_atom": 174}, {"atoms": "Si2–F7", "group": "F", "length_ang": 1.6, "bond_order": 0.63, "charge": -0.57, "hydrogen_bonds_accepted": 0, "angle_from_the_leaving_atom": 73}]}, {"point": "the products' complex", "molecules": "SiH₂O₂ClF + H₂PO₄⁻ + SiH₆N⁺ + 3 H₂O", "free_energy_at_25_C_kJ_per_mol": {"ωB97M-V": -36.8, "PBE0-D3(BJ)": -42.9, "r²SCAN-D4": -46.4, "LC-ωPBE-D3(BJ)": -35.9, "ωB97M-V in C-PCM": -36.3}, "energy_without_thermal_terms_by_ωB97M-V_kJ_per_mol": -108.7, "centre": "Si2", "centre's_charge": 1.83, "centre's_neighbours": [{"atoms": "Si2–N5", "group": "NH₃(Si), which leaves", "length_ang": 4.018, "bond_order": 0, "charge": -0.79, "hydrogen_bonds_accepted": 0}, {"atoms": "Si2–O1", "group": "OH", "length_ang": 1.603, "bond_order": 0.83, "charge": -0.94, "hydrogen_bonds_accepted": 0}, {"atoms": "Si2–O3", "group": "OH", "length_ang": 1.612, "bond_order": 0.79, "charge": -0.93, "hydrogen_bonds_accepted": 1}, {"atoms": "Si2–Cl4", "group": "Cl", "length_ang": 2.061, "bond_order": 0.86, "charge": -0.37, "hydrogen_bonds_accepted": 0}, {"atoms": "Si2–F7", "group": "F", "length_ang": 1.608, "bond_order": 0.61, "charge": -0.58, "hydrogen_bonds_accepted": 0}]}], "barrier": {"at_25_C_kJ_per_mol": {"ωB97M-V": 47.6, "PBE0-D3(BJ)": 50.5, "r²SCAN-D4": 46.1, "LC-ωPBE-D3(BJ)": 46.3, "ωB97M-V in C-PCM": 52.9}, "range_over_the_methods_kJ_per_mol": 6.8, "that_range_as_percent_of_ωB97M-V's_barrier": 14, "by_ωB97M-V_it_runs": "from the separate reactants to intermediate 1", "its_parts_by_ωB97M-V_kJ_per_mol": {"energy_in_a_vacuum": -63.8, "the_continuum": 39.2, "zero_point_energy": 14.8, "thermal_enthalpy": -2.1, "minus_T_times_entropy": 59.5}, "the_same_rise_by_the_structures'_B3LYP-D4_kJ_per_mol": 47.0}, "rates": [{"celsius": 25, "barrier_by_ωB97M-V_kJ_per_mol": 47.6, "log10_of_the_rate_per_second_with_1_mol_per_L_of_etchant_with_its_parts_together": {"ωB97M-V": 4.5, "PBE0-D3(BJ)": 3.9, "r²SCAN-D4": 4.7, "LC-ωPBE-D3(BJ)": 4.7, "ωB97M-V in C-PCM": 3.5}}, {"celsius": 80, "barrier_by_ωB97M-V_kJ_per_mol": 58.7, "log10_of_the_rate_per_second_with_1_mol_per_L_of_etchant_with_its_parts_together": {"ωB97M-V": 4.2, "PBE0-D3(BJ)": 3.7, "r²SCAN-D4": 4.5, "LC-ωPBE-D3(BJ)": 4.4, "ωB97M-V in C-PCM": 3.4}}, {"celsius": 160, "barrier_by_ωB97M-V_kJ_per_mol": 75.0, "log10_of_the_rate_per_second_with_1_mol_per_L_of_etchant_with_its_parts_together": {"ωB97M-V": 3.9, "PBE0-D3(BJ)": 3.4, "r²SCAN-D4": 4.1, "LC-ωPBE-D3(BJ)": 4.0, "ωB97M-V in C-PCM": 3.3}}], "another_path": {"mechanism": "associative: the centre takes a new group, and the bond breaks afterwards", "points": ["the reactants' complex", {"point": "saddle 6", "what": "Between the two ends of its descents, Si2–F7 forms and H23 moves from F7 to O8.", "unstable_mode_per_cm": "212i", "that_mode_mostly_changes": ["F7–H23", "Si2–F7", "O8–H23"], "free_energy_at_25_C_kJ_per_mol": {"ωB97M-V": 51.3, "PBE0-D3(BJ)": 51.2, "r²SCAN-D4": 44.2, "LC-ωPBE-D3(BJ)": 50.5, "ωB97M-V in C-PCM": 52.1}, "energy_without_thermal_terms_by_ωB97M-V_kJ_per_mol": -12.0, "centre": "Si2", "centre's_charge": 1.72, "centre's_neighbours": [{"atoms": "Si2–N5", "group": "NH₂(Si), which leaves", "length_ang": 1.843, "bond_order": 0.55, "charge": -0.95, "hydrogen_bonds_accepted": 0}, {"atoms": "Si2–O1", "group": "OH", "length_ang": 1.603, "bond_order": 0.82, "charge": -0.91, "hydrogen_bonds_accepted": 0, "angle_from_the_leaving_atom": 98}, {"atoms": "Si2–O3", "group": "OH", "length_ang": 1.624, "bond_order": 0.79, "charge": -0.89, "hydrogen_bonds_accepted": 0, "angle_from_the_leaving_atom": 97}, {"atoms": "Si2–Cl4", "group": "Cl", "length_ang": 2.062, "bond_order": 0.86, "charge": -0.35, "hydrogen_bonds_accepted": 0, "angle_from_the_leaving_atom": 101}, {"atoms": "Si2–F7", "group": "F", "length_ang": 2.422, "bond_order": 0.14, "charge": -0.62, "hydrogen_bonds_accepted": 1, "angle_from_the_leaving_atom": 173}], "other_changing_bonds": [{"atoms": "F7–H23", "length_ang": 1.172, "bond_order": 0.37}, {"atoms": "O8–H23", "length_ang": 1.169, "bond_order": 0.46}]}, "intermediate 4", "saddle 5", "the products' complex"], "barrier_at_25_C_kJ_per_mol": {"ωB97M-V": 51.3, "PBE0-D3(BJ)": 51.2, "r²SCAN-D4": 44.2, "LC-ωPBE-D3(BJ)": 50.5, "ωB97M-V in C-PCM": 52.1}}, "net_reaction": {"about": "That bond's reaction with the neutral reagent, between separate molecules in the continuum with no explicit water, each at 1 mol/L but for water, which is pure. Against eight measured equilibria, ωB97M-V's net reactions are 28 kJ/mol (109%) too favourable for the four in which HF replaces a borate's OH, and 6 (47%) off on average for the rest. Against the NBS tables (Wagman et al., J. Phys. Chem. Ref. Data 11, Suppl. 2, 1982), ωB97M-V in SMD hydrates a lone HF 14 kJ/mol (43%) too weakly, and a water 4 kJ/mol (16%) too strongly, which by itself makes the side with HF too high.", "smiles": "F + O[Si](O)(Cl)N[SiH3] >> N[SiH3] + O[Si](O)(F)Cl", "free_energy_at_25_C_kJ_per_mol": {"ωB97M-V": -61.2, "PBE0-D3(BJ)": -57.0, "r²SCAN-D4": -66.9, "LC-ωPBE-D3(BJ)": -55.8, "CCSD(T)": -60.9, "ωB97M-V in C-PCM": -62.5}, "energy_without_thermal_terms_by_ωB97M-V_kJ_per_mol": -55.2}, "other_saddles_or_held_points": {"about": "These are the structures' own B3LYP-D4 energies, with no thermal terms, above the reactants' complex. None is on the paths above.", "list": [{"between": ["intermediate 4", "an adduct"], "is_a_saddle": true, "energy_kJ_per_mol": 16.4, "changing_bonds_ang": ["O–H 1.23", "O–H 1.19"]}, {"between": ["an adduct", "an adduct"], "is_a_saddle": true, "energy_kJ_per_mol": 16.6, "changing_bonds_ang": ["O–H 1.21", "O–H 1.20"]}, {"between": ["an adduct", "an adduct"], "is_a_saddle": true, "energy_kJ_per_mol": 18.0, "changing_bonds_ang": ["N–H 1.31", "O–H 1.20"]}, {"between": ["intermediate 4", "an adduct"], "is_a_saddle": true, "energy_kJ_per_mol": 18.1, "changing_bonds_ang": ["N–H 1.33", "O–H 1.20"]}, {"between": ["the reactants' complex", "an adduct"], "is_a_saddle": true, "energy_kJ_per_mol": 28.8, "changing_bonds_ang": ["Si–F 2.28"]}, {"between": ["intermediate 4", "an adduct"], "is_a_saddle": true, "energy_kJ_per_mol": 32.8, "changing_bonds_ang": ["Si–O 2.47"]}, {"between": ["the reactants' complex", "a side reaction's product"], "is_a_saddle": true, "energy_kJ_per_mol": 33.8, "changing_bonds_ang": ["Si–Cl 2.18", "Si–O 2.31", "F–H 1.06", "O–H 1.31"]}]}, "starts_in_the_search": 9130, "series": ["Si(OH)₂R–NHSiH₃, in which what changes is the group R on the centre", "SiCl(OH)₂–NHSiH₃ with each etchant"], "structures_ang": {"the separate cluster": ["O 1.765 0.213 0.268", "Si 0.550 0.442 -0.798", "O 0.817 -0.125 -2.304", "Cl 0.283 2.509 -0.977", "N -0.790 -0.360 -0.156", "Si -1.158 -0.735 1.505", "H 2.536 0.800 0.277", "H 1.335 0.393 -2.939", "H -1.511 -0.622 -0.831", "H -2.620 -0.955 1.602", "H -0.752 0.394 2.377", "H -0.455 -1.956 1.975"], "the reactants' complex": ["O 1.414 -0.881 -1.080", "Si -0.020 -1.309 -1.716", "O -1.260 -0.944 -0.705", "Cl -0.072 -3.375 -1.980", "N -0.168 -0.512 -3.202", "Si 0.859 0.734 -3.858", "F 0.894 -2.141 2.420", "O -0.901 1.359 0.526", "P 0.182 1.256 1.660", "O 0.937 2.614 1.675", "O 1.090 0.073 1.425", "O -0.527 1.232 3.040", "O -1.665 -2.356 1.490", "O 2.385 3.096 -0.393", "O -2.438 -0.419 3.279", "H 3.236 2.629 -0.353", "H -1.455 -1.543 0.077", "H -0.950 -0.788 -3.799", "H 1.037 1.840 -2.885", "H 0.194 1.248 -5.078", "H 2.207 0.223 -4.212", "H -1.314 0.561 3.141", "H -1.112 0.500 0.046", "H 1.947 2.748 -1.188", "H 1.407 -0.524 -0.155", "H 0.978 -1.217 2.041", "H -2.099 -3.222 1.446", "H 1.524 2.799 0.856", "H -0.764 -2.516 1.845", "H -3.278 -0.018 3.005", "H -2.269 -1.149 2.633"], "saddle 1": ["O 2.440 -1.176 1.335", "Si 2.540 -1.014 -0.299", "O 3.228 0.413 -0.820", "Cl 4.274 -2.290 -0.526", "N 1.486 -1.821 -1.366", "Si -0.066 -1.417 -2.027", "F -0.430 0.988 3.349", "O 1.687 2.504 -0.801", "P 0.642 1.788 0.120", "O -0.738 2.382 -0.206", "O 1.022 2.255 1.572", "O 0.726 0.287 -0.025", "O -1.043 -0.766 1.880", "O -3.551 -0.541 0.877", "O -2.746 1.210 -1.071", "H 1.740 -0.664 1.767", "H 4.179 0.397 -1.008", "H 1.888 -2.669 -1.765", "H -0.109 -0.092 -2.692", "H -0.313 -2.451 -3.068", "H -1.179 -1.500 -1.053", "H -0.751 0.177 2.714", "H 2.457 1.877 -0.946", "H -1.539 1.817 -0.605", "H 0.486 1.831 2.303", "H -1.985 -0.697 1.573", "H -0.494 -0.561 1.091", "H -4.226 -0.157 1.460", "H -3.922 -1.388 0.580", "H -2.636 0.747 -1.916", "H -3.065 0.532 -0.424"], "intermediate 1": ["O 0.607 -0.456 2.372", "Si -0.770 0.412 2.017", "O -2.227 -0.098 2.607", "Cl -0.375 1.637 4.003", "N -0.634 1.905 1.099", "Si -1.805 2.320 -0.156", "F 1.316 -0.971 -3.706", "O 0.340 -2.435 0.288", "P -0.379 -1.305 -0.578", "O 0.643 -0.548 -1.391", "O -1.477 -1.958 -1.458", "O -1.111 -0.484 0.477", "O -0.845 -2.718 -3.807", "O 3.047 0.632 1.683", "O 1.688 1.564 -0.244", "H 0.712 -1.294 1.885", "H -2.432 0.241 3.491", "H -0.454 2.706 1.709", "H -1.842 3.800 -0.219", "H -1.375 1.786 -1.467", "H -3.160 1.806 0.153", "H 1.050 -0.794 -2.763", "H 1.057 -2.919 -0.158", "H 1.422 0.751 -0.780", "H -1.211 -2.293 -2.399", "H -0.026 -2.216 -3.997", "H -0.589 -3.654 -3.844", "H 3.399 1.303 2.289", "H 2.258 0.247 2.135", "H 0.826 1.797 0.271", "H 2.347 1.236 0.491"], "saddle 2": ["O 0.603 -0.504 2.386", "Si -0.748 0.379 2.000", "O -2.249 -0.054 2.528", "Cl -0.383 1.613 3.959", "N -0.532 1.884 1.055", "Si -1.760 2.333 -0.169", "F 1.185 -0.935 -3.803", "O 0.407 -2.430 0.278", "P -0.344 -1.329 -0.601", "O 0.645 -0.576 -1.448", "O -1.460 -2.017 -1.430", "O -1.065 -0.494 0.456", "O -0.898 -2.770 -3.801", "O 3.069 0.683 1.805", "O 1.648 1.603 -0.203", "H 0.737 -1.320 1.868", "H -2.481 0.293 3.402", "H -0.365 2.676 1.683", "H -1.751 3.812 -0.228", "H -1.368 1.768 -1.475", "H -3.098 1.845 0.226", "H 0.972 -0.780 -2.840", "H 1.131 -2.904 -0.168", "H 1.458 0.807 -0.767", "H -1.223 -2.352 -2.379", "H -0.113 -2.229 -4.026", "H -0.597 -3.692 -3.845", "H 3.356 1.358 2.440", "H 2.277 0.263 2.210", "H 0.639 1.766 0.388", "H 2.309 1.305 0.501"], "intermediate 2": ["O -1.475 -1.820 0.222", "Si -1.450 -0.194 0.358", "O -1.634 0.665 1.758", "Cl -3.843 -0.264 0.231", "N -1.534 0.702 -1.249", "Si -1.132 -0.299 -2.728", "F 2.542 1.445 -2.160", "O 0.264 0.030 0.330", "P 1.717 -0.121 0.810", "O 1.825 -1.429 1.676", "O 2.674 -0.133 -0.346", "O 2.073 1.041 1.783", "O 0.260 1.552 3.509", "O 0.772 -3.430 0.337", "O 0.297 2.802 -1.302", "H -0.627 -2.322 0.231", "H -2.553 0.773 2.048", "H -0.859 1.517 -1.229", "H 0.149 -0.968 -2.450", "H -2.245 -1.247 -2.908", "H -1.032 0.663 -3.842", "H 1.123 2.414 -1.660", "H 0.301 0.969 4.283", "H -2.469 1.110 -1.375", "H 2.603 0.771 -1.397", "H -0.503 1.226 2.971", "H 0.598 -4.272 0.789", "H 1.499 -2.258 1.211", "H 1.387 1.246 2.522", "H 0.046 3.492 -1.935", "H 1.227 -3.662 -0.489"], "saddle 3": ["O 1.878 -0.517 0.454", "Si 0.875 0.795 0.204", "O -0.126 2.115 0.515", "Cl 2.696 2.199 0.553", "N 1.011 0.964 -1.659", "Si 1.634 -0.483 -2.571", "F 0.642 0.625 2.544", "O -2.487 -1.532 1.047", "P -2.015 -0.330 0.319", "O -2.683 -0.292 -1.107", "O -2.406 1.005 1.072", "O -0.481 -0.273 0.106", "O -0.626 -3.207 2.092", "O -1.651 1.610 -2.617", "O 0.983 -1.572 3.389", "H 2.795 -0.286 0.656", "H 0.380 -2.216 2.902", "H 0.070 1.223 -2.028", "H 3.068 -0.615 -2.262", "H 0.838 -1.652 -2.163", "H 1.425 -0.168 -4.000", "H 1.602 1.777 -1.878", "H 0.793 -0.352 2.923", "H 0.729 -1.619 4.325", "H -1.664 1.672 0.984", "H -1.312 -2.626 1.676", "H -0.171 -3.634 1.351", "H -1.955 2.502 -2.382", "H -1.802 1.529 -3.573", "H -2.348 0.440 -1.709", "H 0.307 2.918 0.837"], "intermediate 3": ["O 2.162 1.009 1.228", "Si 0.505 0.525 1.248", "O 0.006 1.763 0.083", "Cl 0.008 1.958 2.987", "N -1.378 -0.060 1.269", "Si -1.773 -1.641 2.052", "F 0.783 -0.709 2.369", "O 0.162 -1.515 -2.400", "P 1.104 -0.625 -1.569", "O 2.516 -1.198 -1.812", "O 1.035 0.858 -2.063", "O 0.739 -0.642 -0.087", "O -2.256 -0.893 -2.244", "O 4.080 -0.349 -0.035", "O -2.274 1.690 -1.490", "H 3.421 0.155 0.527", "H -1.506 1.809 -0.883", "H -1.704 -0.081 0.295", "H -3.200 -1.896 1.743", "H -0.937 -2.694 1.452", "H -1.595 -1.502 3.508", "H -1.930 0.687 1.707", "H -2.713 -0.969 -3.096", "H -3.052 1.948 -0.971", "H 2.459 1.415 2.054", "H 0.650 1.437 -1.313", "H -0.865 -1.258 -2.363", "H 4.412 -1.067 0.527", "H 3.227 -0.883 -1.103", "H -2.311 0.070 -1.986", "H 0.226 2.661 0.370"], "saddle 4": ["O 2.053 0.939 1.581", "Si 0.396 0.653 1.749", "O 0.058 1.677 0.405", "Cl -0.258 1.876 3.349", "N -1.241 -0.227 1.307", "Si -1.974 -1.409 2.476", "F 0.714 -0.745 2.633", "O 0.262 -1.510 -2.888", "P 1.067 -0.833 -1.733", "O 2.549 -1.180 -2.107", "O 0.908 0.728 -1.919", "O 0.667 -1.242 -0.357", "O -2.206 -0.793 -2.647", "O 3.928 0.230 -0.405", "O -2.190 1.659 -1.405", "H 3.251 0.509 0.256", "H -1.469 1.781 -0.755", "H -0.973 -0.742 0.446", "H -3.384 -1.546 2.051", "H -1.258 -2.687 2.326", "H -1.893 -0.853 3.837", "H -1.937 0.465 1.008", "H -2.661 -0.651 -3.491", "H -3.004 1.864 -0.920", "H 2.583 0.509 2.271", "H 0.592 1.164 -1.074", "H -0.734 -1.265 -2.852", "H 4.595 -0.254 0.107", "H 3.190 -0.701 -1.478", "H -2.211 0.089 -2.192", "H 0.580 2.496 0.421"], "intermediate 4": ["O 1.635 -0.862 -0.702", "Si 2.198 0.251 0.369", "O 1.365 1.639 0.744", "Cl 3.366 1.285 -1.251", "N 1.258 -0.597 1.875", "Si 0.914 0.405 3.344", "F 3.584 -0.069 1.161", "O -0.537 -2.126 0.180", "P -1.897 -1.680 -0.249", "O -2.463 -0.469 0.537", "O -1.976 -1.396 -1.791", "O -3.029 -2.753 0.022", "O -1.120 2.217 -2.421", "O 0.100 -0.232 -2.851", "O -1.393 1.763 0.234", "H 0.881 -1.438 -0.403", "H 1.628 2.432 0.250", "H 0.377 -1.014 1.522", "H -0.296 1.199 3.074", "H 0.678 -0.544 4.454", "H 2.099 1.238 3.619", "H -2.841 -3.643 -0.323", "H 1.813 -1.418 2.151", "H -1.985 0.467 0.405", "H 0.416 -0.565 -3.705", "H -0.675 1.380 -2.686", "H -1.958 2.225 -2.910", "H -1.157 -0.978 -2.222", "H 0.821 -0.399 -2.196", "H -0.452 1.724 0.511", "H -1.353 1.962 -0.739"], "saddle 5": ["O 1.576 -0.880 -0.602", "Si 2.394 0.273 0.137", "O 1.547 1.627 0.486", "Cl 3.842 0.852 -1.237", "N 0.557 -0.472 2.294", "Si 0.606 0.744 3.525", "F 3.283 -0.221 1.371", "O -0.427 -2.352 -0.052", "P -1.784 -1.741 -0.281", "O -2.091 -0.493 0.513", "O -2.022 -1.500 -1.836", "O -2.952 -2.764 0.097", "O -0.983 1.980 -2.548", "O -1.090 1.733 -0.013", "O 0.167 -0.462 -2.955", "H 0.794 -1.448 -0.263", "H 1.962 2.497 0.363", "H -0.348 -0.604 1.838", "H -0.195 1.899 3.056", "H 0.054 0.312 4.842", "H 2.009 1.164 3.763", "H -2.860 -3.646 -0.303", "H 0.946 -1.387 2.523", "H -1.504 0.789 0.207", "H -1.097 1.850 -1.040", "H -0.560 1.132 -2.827", "H -1.856 1.989 -2.971", "H -1.218 -1.152 -2.320", "H -0.129 1.712 0.250", "H 0.832 -0.608 -2.245", "H 0.546 -0.824 -3.771"], "the products' complex": ["O 1.762 0.436 3.388", "Si 1.446 1.838 2.678", "O 0.379 1.783 1.471", "Cl 0.885 3.214 4.106", "N 1.138 0.895 -1.216", "Si 2.742 1.296 -1.973", "F 2.797 2.457 2.064", "O 0.579 -1.727 -0.100", "P -0.230 -1.641 1.300", "O -1.176 -2.903 1.317", "O 0.718 -1.748 2.458", "O -1.021 -0.357 1.183", "O -2.707 -0.151 -0.909", "O -1.176 1.227 -2.731", "O -2.902 -2.888 -0.648", "H 1.369 -0.429 3.033", "H -3.505 0.333 -0.645", "H 0.951 1.437 -0.350", "H 3.767 0.973 -0.963", "H 2.845 0.450 -3.177", "H 2.694 2.735 -2.292", "H 0.312 1.062 -1.854", "H -3.793 -3.155 -0.373", "H -2.963 -1.918 -0.830", "H -0.239 0.978 1.393", "H 1.198 -2.474 -0.164", "H -2.116 -0.150 -0.110", "H -1.791 0.724 -2.141", "H -1.163 0.733 -3.566", "H -1.863 -2.931 0.570", "H 1.064 -0.100 -0.920"], "saddle 6": ["O 0.428 0.753 -1.106", "Si 1.575 -0.326 -0.806", "O 3.094 -0.150 -1.353", "Cl 1.381 -1.355 0.970", "N 1.056 -1.614 -2.017", "Si 0.659 -1.060 -3.723", "F 2.483 1.420 0.607", "O 1.102 2.233 2.313", "P -0.400 2.456 2.095", "O -0.713 4.009 2.292", "O -0.895 1.949 0.769", "O -1.204 1.900 3.316", "O -1.815 -0.590 3.282", "O -1.386 -2.499 -0.939", "O -2.419 -0.414 0.677", "H -1.309 -3.285 -0.374", "H 3.621 0.513 -0.876", "H 0.185 -2.066 -1.637", "H 0.836 -2.249 -4.578", "H -0.740 -0.604 -3.680", "H 1.603 0.019 -4.064", "H -1.402 0.891 3.318", "H 1.782 1.829 1.453", "H 1.762 -2.364 -2.051", "H -0.017 1.284 -0.375", "H -2.043 -2.740 -1.612", "H -2.046 -0.684 2.316", "H -0.241 4.592 1.673", "H -1.052 -1.171 3.427", "H -2.007 -1.079 0.086", "H -1.879 0.403 0.596"]}, "run_times": ["search by a learned potential (OrbMol-v2) plus a model of solvation (31 atoms): 686 s on 32 vCPUs (Intel Xeon).", "convergence of saddles, with the descents to their ends, by B3LYP-D4 in C-PCM water, in PySCF, 13 runs (31 atoms): 553 to 1,679 s each on 16 vCPUs (AMD EPYC, Intel Xeon).", "relaxation of the lowest candidates by B3LYP-D4 in C-PCM water, in PySCF, 10 runs (31 atoms): 108 to 1,006 s each on 16 vCPUs (AMD EPYC).", "vibrations by B3LYP-D4 in C-PCM water, in PySCF, 13 runs (31 atoms): 1,074 to 2,313 s each on 32 vCPUs (AMD EPYC, Intel Xeon).", "def2-TZVPD single points in PySCF, in four functionals in SMD water, and in ωB97M-V also in C-PCM and a vacuum, 15 runs (31 atoms): 803 to 1,355 s each on 8 vCPUs (AMD EPYC, Intel Xeon).", "search by a learned potential (OrbMol-v2) plus a model of solvation, 2 runs (12 to 19 atoms): 106 to 689 s each on 16 vCPUs (AMD EPYC, Intel Xeon).", "relaxation of the lowest candidates by B3LYP-D4 in C-PCM water, in PySCF, 4 runs (2 to 12 atoms): 12 to 201 s each on 4 vCPUs (AMD EPYC).", "vibrations by B3LYP-D4 in C-PCM water, in PySCF, 4 runs (2 to 12 atoms): 7 to 288 s each on 4 vCPUs (AMD EPYC, Intel Xeon).", "relaxation of the lowest candidates by B3LYP-D4 in C-PCM water, in PySCF (19 atoms): 320 s on 8 vCPUs (AMD EPYC).", "vibrations by B3LYP-D4 in C-PCM water, in PySCF (19 atoms): 299 s on 16 vCPUs (AMD EPYC).", "search by a learned potential (OrbMol-v2) plus a model of solvation, 3 runs (2 to 7 atoms): 11 to 127 s each on 4 vCPUs (AMD EPYC).", "def2-TZVPD single points in PySCF, in four functionals in SMD water, and in ωB97M-V also in C-PCM and a vacuum, 5 runs (2 to 19 atoms): 11 to 360 s each on 4 vCPUs (AMD EPYC)."]}